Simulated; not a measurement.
{"formula": "Li2In2Te3Se", "space_group": "C2", "property": "band gap", "method": {"name": "HSE06, without phonons or spin–orbit coupling, but for the values that name the coupling", "program": "dft", "known_error": "In our tests on 150 semiconductors to which it gave 1 to 4 eV, HSE06 missed the measured gap by 0.3 eV on average, and was up to about 1 eV too narrow in ionic ones."}, "notes": ["The change that spin–orbit coupling makes to the gap is from HSE06 made self-consistent with it.", "In our tests on 16 gaps under 4 eV, HSE06 with the coupling was 0.2 eV narrower than measured on average, and it can be 1 eV narrower in an ionic crystal."], "structure": {"cell": {"a": 13.754, "b": 6.384, "c": 6.272, "beta": 116.35}, "sites": [["Li", "4c", 0.1142, 0, 0.8449], ["In", "4c", 0.1236, 0.5269, 0.3813], ["Te", "2a", 0, 0.2643, 0], ["Te", "4c", 0.2495, 0.2708, 0.7659], ["Se", "2b", 0, 0.764, 0.5]], "relaxed_in": "r²SCAN+rVV10", "starting_structure": "a calculated one from the Open Quantum Materials Database"}, "values": {"band_gap_eV": 2.25, "gap_type": "direct", "valence_top_at": "Γ", "conduction_bottom_at": "Γ", "least_direct_gap_eV": 2.25, "band_gap_with_spin_orbit_eV": 2.04, "least_direct_gap_with_spin_orbit_eV": 2.04}, "ground_state": {"method": "r²SCAN+rVV10", "program": "dft", "energy_above_hull_meV_per_atom": 5, "band_gap_eV": 1.86, "band_gap_with_spin_orbit_eV": 1.68, "magnetic_order": "none"}, "run_times": {"this_property": ["HSE06 single point with band energies (8 atoms, 42 k-points, bands at 5 k-points): 31 s on 16 vCPUs (Intel Xeon).", "HSE06 single point (8 atoms, 16 k-points): 6 s on 16 vCPUs (AMD EPYC).", "HSE06+SOC single point (8 atoms, 16 k-points): 35 s on 16 vCPUs (Intel Xeon).", "Together these used 19 vCPU-minutes."]}}